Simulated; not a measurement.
{"formula": "Ca2AlO4", "space_group": "I4/mmm", "property": "relaxed structure and formation energy", "method": {"name": "r²SCAN", "program": "dft", "known_error": "On oxides and halides in our tests, it missed measured formation enthalpies by 0.07 eV per atom and volumes by 1% on average. Its competing phases and elements may have used any of our builds. Put on one zero, their energies agreed within 0.13 meV per atom in nine of ten, but about one magnetic run in fifty ended in another state."}, "notes": ["A learned potential took the relaxation's first steps, and DFT finished it. No distortion of lower symmetry was looked for, except any that an order of spins or orbitals brings, so the crystal may be unstable against one.", "The hull is built from a list of measured and predicted phases of these elements, in the same method. Most of those were relaxed by a learned potential and then loosely by DFT, which in a few left the potential's cell as it was.", "The states at the Fermi level are averaged over about 0.1 eV.", "A label such as O1 counts that element's sites, in the structure's order.", "The formation energy is relative to fcc Ca, fcc Al and O₂ molecules.", "Our list of phases has no other structure of this formula, so none was compared.", "r²SCAN can give a metal moments that are too large, or that the real one lacks, and can choose the wrong order."], "caution": "Some of these results are doubtful; see the notes after them.", "values": {"formation_energy_eV_per_atom": -2.964, "energy_above_hull_meV_per_atom": 86, "cohesive_energy_eV_per_atom": 5.7, "band_gap_eV": 0.0, "states_at_fermi_level_per_eV_per_atom": 0.4, "unenhanced_sommerfeld_coefficient_mJ_per_K2_per_mol_of_atoms": 0.94, "density_g_per_cm3": 3.54, "volume_Å3_per_atom": 11.46, "magnetic_order": "ferromagnetic", "kind_of_order_is_decided_in_this_method": true, "net_moment_μB_per_formula_unit": 1.0, "dimensions_of_bonding": 3, "is_polar": false, "nearest_neighbours_Å": {"Al–O": 1.85, "Ca–O": 2.28}, "neighbours": {"Ca": "9 O (1 at 2.28, 4 at 2.49 and 4 at 2.63 Å)", "Al": "6 O (4 at 1.85 and 2 at 1.91 Å) [AlO₆ octahedron]", "O1": "2 Al at 1.85 Å (180° apart) and 4 Ca at 2.49 Å", "O2": "1 Al at 1.91 Å and 5 Ca (1 at 2.28 and 4 at 2.63 Å)"}, "shortest_distances_of_other_pairs_Å": {"Ca–Al": 3.1, "Ca–Ca": 3.34, "Al–Al": 3.7}, "lowest_mixture_of_other_formulas": [{"formula": "Ca2Al2O5", "space_group": "Ima2", "share_of_atoms": 0.643, "formation_energy_eV_per_atom": -3.308, "structure_is_from": "the Materials Project"}, {"formula": "CaO2", "space_group": "C2/c", "share_of_atoms": 0.214, "formation_energy_eV_per_atom": -2.161, "structure_is_from": "OQMD"}, {"formula": "CaO", "space_group": "Fm-3m", "share_of_atoms": 0.143, "formation_energy_eV_per_atom": -3.219, "structure_is_from": "the Materials Project"}], "energy_above_that_mixture_meV_per_atom": 86}, "structure": {"cell": {"a": 3.699, "c": 11.729}, "sites": [["Ca", "4e", 0, 0, 0.3575], ["Al", "2a", 0, 0, 0], ["O", "4c", 0, 0.5, 0], ["O", "4e", 0, 0, 0.1629]], "relaxed_in": "r²SCAN", "before_relaxation": {"source": "a calculated one from the Alexandria database", "space_group": "I4/mmm", "cell": {"a": 3.73, "c": 11.876}, "sites": [["Ca", "4e", 0, 0, 0.3564], ["Al", "2a", 0, 0, 0], ["O", "4c", 0, 0.5, 0], ["O", "4e", 0, 0, 0.1634]]}}, "notes_on_the_results": {"notes": ["Through its 9 O, Ca shares faces with 5 Ca and 4 Al, edges with 4 Ca, and corners with 8 Ca and 1 Al. Through its 6 O, Al shares faces with 8 Ca, and corners with 2 Ca and 4 Al (Al–O–Al 180°).", "The crystal's carriers and moments are those of holes in its anions' p bands. A functional without exact exchange spreads such holes too far, and so can a hybrid on the same symmetric structure. A real crystal would probably trap them, on single anions or in bonds between two, and not be a magnetic metal."]}, "run_times": {"relaxation_and_ground_state": ["The learned potential PET-MAD, first guess at the structure, which DFT may not use (7 atoms): 16 s on 4 vCPUs (AMD EPYC).", "r²SCAN single point, 14 runs: from 5 s (7 atoms, 243 k-points, light settings) to 17 s (14 atoms, 128 k-points, spin-polarised, light settings) on 4 vCPUs (AMD EPYC), summing to 2.3 min.", "r²SCAN single point, 3 runs (14 atoms, spin-polarised): from 7 s (128 k-points, light settings) to 11 s (600 k-points) on 16 vCPUs (AMD EPYC), summing to 25 s.", "r²SCAN relaxation (7 atoms, 512 k-points, spin-polarised, 6 steps): 7 s on 16 vCPUs (AMD EPYC).", "r²SCAN single point with band energies (7 atoms, 1,200 k-points, bands at 256 k-points, spin-polarised): 9 s on 16 vCPUs (AMD EPYC).", "r²SCAN single point with band energies (7 atoms, 1,200 k-points, bands at 20 k-points, spin-polarised): 12 s on 4 vCPUs (AMD EPYC).", "Together these used 22 vCPU-minutes."]}}